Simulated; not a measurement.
{"material": "amorphous Zr₀.₉Er₀.₁O₁.₉₅ on 4H-SiC", "family": "amorphous insulators on GaN and silicon carbide", "design": {"channel": "4H-SiC", "host": "Zr", "guest": "Er", "share": 0.1, "nitrogen": 0}, "what": "one periodic stack of amorphous Zr₀.₉Er₀.₁O₁.₉₅ and 4H-SiC(0001), with two interfaces", "formula": "Er4Zr31C120H24O80Si120", "method": "Quenched from the melt with the learned potential PET-MAD, and partly relaxed in r²SCAN (our DFT code) with the channel's inner planes held. The barriers use this stack's line-up, HSE06 edges for the channel, and dielectric-dependent PBE0 edges for the vibrating glass. The channel is two mirrored halves, whose backs are capped with hydrogen and face each other across a gap.", "check_against_measurements": {"summary": "Barriers for holes were compared with 18 photoemission values from three groups, mostly of simple oxides on GaN. A change of insulator within one group's values was 0.63 eV off, against 1.03 eV for predicting no change, but among the metal oxides alone it was hardly better than predicting no change. Barriers for electrons failed the same check (1.6 eV off, no better than no change), and oxynitrides, the interface's own dipole and the other properties are unchecked.", "properties": {"barrier for holes": {"bar": "missed, with an error in a change of 0.63 eV, where 0.5 was allowed and predicting no change gives 1.03", "least_change_taken_as_resolved": "0.65 eV"}}, "failed": {"barrier for electrons": "an error in a change of 1.63 eV, against a bar of 0.50 and 1.60 for predicting no change"}}, "known_limit": "Against 12 measured cases on GaN and SiC, ten of this method's conduction edges were within about 0.8 eV, as often high as low. MgO's was about 3 eV too low, and that of an oxide of Al and Ti 1.5 eV too high. So a change in the barrier for electrons between insulators was no better than predicting none. Where our DFT code holds a lanthanide's 4f shell in the core, it uses pslibrary's PAW files with an added f projector. That projector was set by agreement with VASP, so a repeat in VASP isn't wholly independent.", "caveats": ["The learned potential treated Er as Y. DFT has Er with its 4f shell in the core, so the edges leave out any 4f levels.", "By our own rule, a cell is partly crystallised if its cations' strongest Bragg peak is over half a perfect crystal's. Glassy ones have 0.15 to 0.4 of it, and some lie between.", "The hybrid's gaps of these glasses can miss those of real films by about 2 eV either way. Silica's is 9.9 eV against a measured 8.9 (Afanas'ev and Stesmans, 2000), and MgO's barriers on GaN are 2.3 eV for holes and 0.1 for electrons, against a measured 1.2 and 2.8 (Supardan and colleagues, 2019)."], "quench_ps": 13.8, "partly_crystallised": false, "strongest_bragg_peak_of_the_cations": 0.23, "barriers_ev": {"electrons": 0.261, "holes": 2.148}, "r2scan_gap_at_one_k_point_ev": 2.688, "largest_force_left_ev_angstrom": 0.048, "structure_from_learned_potential": {"lattice_angstrom": [[9.228, 5.328, 0.0], [-9.228, 5.328, 0.0], [0.0, 0.0, 46.013]], "sites_fractional": [["Si", 0.9999, 0.5059, 0.5943], ["Si", 0.1683, 0.8385, 0.5966], ["Si", 0.0042, 0.0086, 0.5959], ["Si", 0.1679, 0.3402, 0.5961], ["Si", 0.3309, 0.6703, 0.5956], ["Si", 0.3375, 0.1733, 0.597], ["Si", 0.5017, 0.5046, 0.5951], ["Si", 0.6644, 0.8393, 0.5945], ["Si", 0.4995, 0.0032, 0.5963], ["Si", 0.6684, 0.3437, 0.5934], ["Si", 0.8337, 0.6751, 0.5959], ["Si", 0.8329, 0.1774, 0.597], ["C", 0.1667, 0.6729, 0.5818], ["C", 0.3338, 0.005, 0.583], ["C", 0.1705, 0.1724, 0.5828], ["C", 0.3346, 0.5053, 0.5824], ["C", 0.4977, 0.837, 0.5817], ["C", 0.4988, 0.3368, 0.5813], ["C", 0.6667, 0.6723, 0.5817], ["C", 0.8359, 0.0086, 0.5831], ["C", 0.666, 0.1718, 0.5824], ["C", 0.8351, 0.5089, 0.5809], ["C", 0.003, 0.8407, 0.5827], ["C", 0.0, 0.3378, 0.5819], ["Si", 0.1667, 0.6681, 0.5409], ["Si", 0.3333, 0.0009, 0.5414], ["Si", 0.1675, 0.1674, 0.5413], ["Si", 0.3335, 0.501, 0.5411], ["Si", 0.4992, 0.8336, 0.5409], ["Si", 0.4991, 0.3333, 0.5406], ["Si", 0.6665, 0.6674, 0.5408], ["Si", 0.8343, 0.002, 0.5413], ["Si", 0.6666, 0.1672, 0.5411], ["Si", 0.8337, 0.5018, 0.5405], ["Si", 0.0007, 0.8346, 0.5412], ["Si", 0.9997, 0.3335, 0.541], ["C", 0.1667, 0.5, 0.5273], ["C", 0.3333, 0.8333, 0.5273], ["C", 0.1667, 1.0, 0.5273], ["C", 0.3333, 0.3333, 0.5273], ["C", 0.5, 0.6667, 0.5273], ["C", 0.5, 0.1667, 0.5273], ["C", 0.6667, 0.5, 0.5273], ["C", 0.8333, 0.8333, 0.5273], ["C", 0.6667, 1.0, 0.5273], ["C", 0.8333, 0.3333, 0.5273], ["C", 0.0, 0.6667, 0.5273], ["C", 0.0, 0.1667, 0.5273], ["Si", 0.1667, 0.5, 0.4861], ["Si", 0.3333, 0.8333, 0.4861], ["Si", 0.1667, 1.0, 0.4861], ["Si", 0.3333, 0.3333, 0.4861], ["Si", 0.5, 0.6667, 0.4861], ["Si", 0.5, 0.1667, 0.4861], ["Si", 0.6667, 0.5, 0.4861], ["Si", 0.8333, 0.8333, 0.4861], ["Si", 0.6667, 1.0, 0.4861], ["Si", 0.8333, 0.3333, 0.4861], ["Si", 0.0, 0.6667, 0.4861], ["Si", 0.0, 0.1667, 0.4861], ["C", 0.1667, 0.6667, 0.4724], ["C", 0.3333, 0.0, 0.4724], ["C", 0.1667, 0.1667, 0.4724], ["C", 0.3333, 0.5, 0.4724], ["C", 0.5, 0.8333, 0.4724], ["C", 0.5, 0.3333, 0.4724], ["C", 0.6667, 0.6667, 0.4724], ["C", 0.8333, 0.0, 0.4724], ["C", 0.6667, 0.1667, 0.4724], ["C", 0.8333, 0.5, 0.4724], ["C", 0.0, 0.8333, 0.4724], ["C", 0.0, 0.3333, 0.4724], ["Si", 0.1667, 0.6667, 0.4314], ["Si", 0.3333, 0.0, 0.4314], ["Si", 0.1667, 0.1667, 0.4314], ["Si", 0.3333, 0.5, 0.4314], ["Si", 0.5, 0.8333, 0.4314], ["Si", 0.5, 0.3333, 0.4314], ["Si", 0.6667, 0.6667, 0.4314], ["Si", 0.8333, 0.0, 0.4314], ["Si", 0.6667, 0.1667, 0.4314], ["Si", 0.8333, 0.5, 0.4314], ["Si", 0.0, 0.8333, 0.4314], ["Si", 0.0, 0.3333, 0.4314], ["C", 1.0, 0.5, 0.4178], ["C", 0.1667, 0.8333, 0.4178], ["C", 0.0, 0.0, 0.4178], ["C", 0.1667, 0.3333, 0.4178], ["C", 0.3333, 0.6667, 0.4178], ["C", 0.3333, 0.1667, 0.4178], ["C", 0.5, 0.5, 0.4178], ["C", 0.6667, 0.8333, 0.4178], ["C", 0.5, 1.0, 0.4178], ["C", 0.6667, 0.3333, 0.4178], ["C", 0.8333, 0.6667, 0.4178], ["C", 0.8333, 0.1667, 0.4178], ["Si", 1.0, 0.5, 0.3767], ["Si", 0.1667, 0.8333, 0.3767], ["Si", 0.0, 0.0, 0.3767], ["Si", 0.1667, 0.3333, 0.3767], ["Si", 0.3333, 0.6667, 0.3767], ["Si", 0.3333, 0.1667, 0.3767], ["Si", 0.5, 0.5, 0.3767], ["Si", 0.6667, 0.8333, 0.3767], ["Si", 0.5, 1.0, 0.3767], ["Si", 0.6667, 0.3333, 0.3767], ["Si", 0.8333, 0.6667, 0.3767], ["Si", 0.8333, 0.1667, 0.3767], ["C", 0.1667, 0.6667, 0.363], ["C", 0.3333, 0.0, 0.363], ["C", 0.1667, 0.1667, 0.363], ["C", 0.3333, 0.5, 0.363], ["C", 0.5, 0.8333, 0.363], ["C", 0.5, 0.3333, 0.363], ["C", 0.6667, 0.6667, 0.363], ["C", 0.8333, 0.0, 0.363], ["C", 0.6667, 0.1667, 0.363], ["C", 0.8333, 0.5, 0.363], ["C", 0.0, 0.8333, 0.363], ["C", 0.0, 0.3333, 0.363], ["H", 0.1667, 0.6667, 0.3397], ["H", 0.3333, 0.0, 0.3397], ["H", 0.1667, 0.1667, 0.3397], ["H", 0.3333, 0.5, 0.3397], ["H", 0.5, 0.8333, 0.3397], ["H", 0.5, 0.3333, 0.3397], ["H", 0.6667, 0.6667, 0.3397], ["H", 0.8333, 0.0, 0.3397], ["H", 0.6667, 0.1667, 0.3397], ["H", 0.8333, 0.5, 0.3397], ["H", 0.0, 0.8333, 0.3397], ["H", 0.0, 0.3333, 0.3397], ["Si", 0.9953, 0.4921, 0.9981], ["Si", 0.1679, 0.8294, 0.9969], ["Si", 0.0014, 0.9986, 0.9998], ["Si", 0.1661, 0.3342, 0.0001], ["Si", 0.3357, 0.6648, 0.9992], ["Si", 0.3329, 0.1634, 0.0006], ["Si", 0.5041, 0.4987, 0.9999], ["Si", 0.6691, 0.8305, 0.0028], ["Si", 0.5025, 0.9972, 0.9992], ["Si", 0.6644, 0.3321, 0.9995], ["Si", 0.836, 0.6683, 0.001], ["Si", 0.8356, 0.1646, 0.0007], ["C", 0.1651, 0.6624, 0.0115], ["C", 0.3336, 0.9948, 0.0125], ["C", 0.167, 0.1665, 0.0132], ["C", 0.3364, 0.4993, 0.0131], ["C", 0.5002, 0.8319, 0.0139], ["C", 0.4997, 0.331, 0.0139], ["C", 0.6682, 0.6637, 0.0148], ["C", 0.836, 0.9995, 0.0146], ["C", 0.667, 0.166, 0.0127], ["C", 0.8323, 0.4981, 0.0129], ["C", 0.0047, 0.8331, 0.0131], ["C", 0.9995, 0.3315, 0.0141], ["Si", 0.1661, 0.666, 0.0536], ["Si", 0.333, 0.9983, 0.0541], ["Si", 0.1665, 0.1667, 0.0545], ["Si", 0.3339, 0.5, 0.0544], ["Si", 0.4994, 0.8332, 0.0548], ["Si", 0.5, 0.3331, 0.0548], ["Si", 0.6667, 0.6657, 0.0553], ["Si", 0.8344, 0.0004, 0.0551], ["Si", 0.6664, 0.1666, 0.0544], ["Si", 0.8332, 0.4994, 0.0543], ["Si", 0.0015, 0.8334, 0.0544], ["Si", 0.9999, 0.3333, 0.0548], ["C", 0.1667, 0.5, 0.0683], ["C", 0.3333, 0.8333, 0.0683], ["C", 0.1667, 1.0, 0.0683], ["C", 0.3333, 0.3333, 0.0683], ["C", 0.5, 0.6667, 0.0683], ["C", 0.5, 0.1667, 0.0683], ["C", 0.6667, 0.5, 0.0683], ["C", 0.8333, 0.8333, 0.0683], ["C", 0.6667, 1.0, 0.0683], ["C", 0.8333, 0.3333, 0.0683], ["C", 0.0, 0.6667, 0.0683], ["C", 0.0, 0.1667, 0.0683], ["Si", 0.1667, 0.5, 0.1094], ["Si", 0.3333, 0.8333, 0.1094], ["Si", 0.1667, 1.0, 0.1094], ["Si", 0.3333, 0.3333, 0.1094], ["Si", 0.5, 0.6667, 0.1094], ["Si", 0.5, 0.1667, 0.1094], ["Si", 0.6667, 0.5, 0.1094], ["Si", 0.8333, 0.8333, 0.1094], ["Si", 0.6667, 1.0, 0.1094], ["Si", 0.8333, 0.3333, 0.1094], ["Si", 0.0, 0.6667, 0.1094], ["Si", 0.0, 0.1667, 0.1094], ["C", 0.1667, 0.6667, 0.1231], ["C", 0.3333, 0.0, 0.1231], ["C", 0.1667, 0.1667, 0.1231], ["C", 0.3333, 0.5, 0.1231], ["C", 0.5, 0.8333, 0.1231], ["C", 0.5, 0.3333, 0.1231], ["C", 0.6667, 0.6667, 0.1231], ["C", 0.8333, 0.0, 0.1231], ["C", 0.6667, 0.1667, 0.1231], ["C", 0.8333, 0.5, 0.1231], ["C", 0.0, 0.8333, 0.1231], ["C", 0.0, 0.3333, 0.1231], ["Si", 0.1667, 0.6667, 0.1642], ["Si", 0.3333, 0.0, 0.1642], ["Si", 0.1667, 0.1667, 0.1642], ["Si", 0.3333, 0.5, 0.1642], ["Si", 0.5, 0.8333, 0.1642], ["Si", 0.5, 0.3333, 0.1642], ["Si", 0.6667, 0.6667, 0.1642], ["Si", 0.8333, 0.0, 0.1642], ["Si", 0.6667, 0.1667, 0.1642], ["Si", 0.8333, 0.5, 0.1642], ["Si", 0.0, 0.8333, 0.1642], ["Si", 0.0, 0.3333, 0.1642], ["C", 1.0, 0.5, 0.1777], ["C", 0.1667, 0.8333, 0.1777], ["C", 0.0, 0.0, 0.1777], ["C", 0.1667, 0.3333, 0.1777], ["C", 0.3333, 0.6667, 0.1777], ["C", 0.3333, 0.1667, 0.1777], ["C", 0.5, 0.5, 0.1777], ["C", 0.6667, 0.8333, 0.1777], ["C", 0.5, 1.0, 0.1777], ["C", 0.6667, 0.3333, 0.1777], ["C", 0.8333, 0.6667, 0.1777], ["C", 0.8333, 0.1667, 0.1777], ["Si", 1.0, 0.5, 0.2189], ["Si", 0.1667, 0.8333, 0.2189], ["Si", 0.0, 0.0, 0.2189], ["Si", 0.1667, 0.3333, 0.2189], ["Si", 0.3333, 0.6667, 0.2189], ["Si", 0.3333, 0.1667, 0.2189], ["Si", 0.5, 0.5, 0.2189], ["Si", 0.6667, 0.8333, 0.2189], ["Si", 0.5, 1.0, 0.2189], ["Si", 0.6667, 0.3333, 0.2189], ["Si", 0.8333, 0.6667, 0.2189], ["Si", 0.8333, 0.1667, 0.2189], ["C", 0.1667, 0.6667, 0.2326], ["C", 0.3333, 0.0, 0.2326], ["C", 0.1667, 0.1667, 0.2326], ["C", 0.3333, 0.5, 0.2326], ["C", 0.5, 0.8333, 0.2326], ["C", 0.5, 0.3333, 0.2326], ["C", 0.6667, 0.6667, 0.2326], ["C", 0.8333, 0.0, 0.2326], ["C", 0.6667, 0.1667, 0.2326], ["C", 0.8333, 0.5, 0.2326], ["C", 0.0, 0.8333, 0.2326], ["C", 0.0, 0.3333, 0.2326], ["H", 0.1667, 0.6667, 0.2558], ["H", 0.3333, 0.0, 0.2558], ["H", 0.1667, 0.1667, 0.2558], ["H", 0.3333, 0.5, 0.2558], ["H", 0.5, 0.8333, 0.2558], ["H", 0.5, 0.3333, 0.2558], ["H", 0.6667, 0.6667, 0.2558], ["H", 0.8333, 0.0, 0.2558], ["H", 0.6667, 0.1667, 0.2558], ["H", 0.8333, 0.5, 0.2558], ["H", 0.0, 0.8333, 0.2558], ["H", 0.0, 0.3333, 0.2558], ["O", 0.8256, 0.1926, 0.6334], ["O", 0.4571, 0.7083, 0.8576], ["Zr", 0.4159, 0.0639, 0.7276], ["O", 0.9215, 0.5678, 0.8454], ["Zr", 0.7024, 0.5204, 0.9355], ["O", 0.9043, 0.5285, 0.7327], ["O", 0.5996, 0.49, 0.7884], ["Zr", 0.5828, 0.6536, 0.7706], ["O", 0.6745, 0.369, 0.6286], ["O", 0.2701, 0.9252, 0.7545], ["Zr", 0.8545, 0.1536, 0.8675], ["O", 0.7287, 0.4962, 0.6808], ["O", 0.6384, 0.3473, 0.9073], ["O", 0.1619, 0.3366, 0.6309], ["Zr", 0.5877, 0.8463, 0.825], ["O", 0.588, 0.1693, 0.7612], ["O", 0.6941, 0.7175, 0.6886], ["O", 0.1217, 0.6131, 0.7867], ["O", 0.5519, 0.024, 0.8484], ["Er", 0.6858, 0.4115, 0.7533], ["Zr", 0.6674, 0.0184, 0.7522], ["O", 0.4324, 0.6503, 0.8018], ["O", 0.7933, 0.8526, 0.9163], ["O", 0.8087, 0.1193, 0.9114], ["Zr", 0.9881, 0.4629, 0.816], ["O", 0.623, 0.364, 0.8389], ["Zr", 0.306, 0.522, 0.8351], ["O", 0.1104, 0.9851, 0.9027], ["O", 0.4845, 0.8227, 0.6771], ["Zr", 0.8106, 0.8438, 0.6562], ["O", 0.1705, 0.8247, 0.96], ["O", 0.3117, 0.6701, 0.6309], ["O", 0.7325, 0.6368, 0.7402], ["O", 0.0311, 0.158, 0.858], ["Zr", 0.8581, 0.6666, 0.7056], ["O", 0.4309, 0.4605, 0.686], ["Zr", 0.1897, 0.1808, 0.8848], ["O", 0.5766, 0.0307, 0.7142], ["O", 0.7374, 0.9287, 0.859], ["Zr", 0.6343, 0.7469, 0.8858], ["O", 0.5084, 0.4923, 0.6305], ["O", 0.2598, 0.8937, 0.8261], ["O", 0.0007, 0.9885, 0.9645], ["Zr", 0.0286, 0.5813, 0.8845], ["O", 0.3384, 0.1561, 0.9656], ["Er", 0.0187, 0.2111, 0.6635], ["O", 0.035, 0.6272, 0.6832], ["O", 0.5913, 0.973, 0.7927], ["Zr", 0.1775, 0.0054, 0.6631], ["O", 0.8351, 0.1565, 0.9648], ["Zr", 0.4713, 0.1834, 0.9335], ["O", 0.3042, 0.9561, 0.6874], ["Zr", 0.0618, 0.5032, 0.7153], ["O", 0.8418, 0.2475, 0.8301], ["O", 0.6353, 0.2271, 0.6731], ["O", 0.9459, 0.3419, 0.6878], ["Zr", 0.5215, 0.3667, 0.6598], ["O", 0.1307, 0.2923, 0.9116], ["O", 0.1358, 0.3766, 0.8053], ["Er", 0.6288, 0.1946, 0.8129], ["O", 0.4205, 0.5259, 0.74], ["O", 0.5179, 0.5004, 0.9641], ["Zr", 0.7653, 0.5901, 0.8198], ["O", 0.3434, 0.3955, 0.8612], ["O", 0.9471, 0.742, 0.7985], ["O", 0.8037, 0.4222, 0.7939], ["O", 0.1774, 0.849, 0.6334], ["O", 0.8108, 0.0201, 0.6768], ["Zr", 0.9813, 0.3214, 0.9333], ["Zr", 0.4934, 0.6691, 0.7034], ["O", 0.1284, 0.365, 0.7336], ["O", 0.4677, 0.2728, 0.7218], ["O", 0.0116, 0.0143, 0.6332], ["O", 0.3737, 0.284, 0.9135], ["O", 0.3617, 0.1564, 0.8647], ["O", 0.7122, 0.7781, 0.8038], ["O", 0.2179, 0.1942, 0.7571], ["Zr", 0.5302, 0.3893, 0.8734], ["O", 0.9718, 0.4628, 0.9631], ["Er", 0.3358, 0.4738, 0.933], ["O", 0.5944, 0.8084, 0.7399], ["Zr", 0.9753, 0.8553, 0.9319], ["O", 0.4204, 0.0051, 0.9111], ["O", 0.3462, 0.1779, 0.6342], ["Zr", 0.3053, 0.7832, 0.9299], ["O", 0.8753, 0.1272, 0.7602], ["O", 0.6657, 0.8515, 0.6298], ["O", 0.9902, 0.5045, 0.6294], ["O", 0.2112, 0.783, 0.8891], ["Zr", 0.839, 0.4088, 0.6596], ["Zr", 0.3568, 0.9679, 0.8651], ["O", 0.9862, 0.8631, 0.6839], ["O", 0.5086, 0.8002, 0.9151], ["Zr", 0.3083, 0.3259, 0.7209], ["Zr", 0.0814, 0.2509, 0.7702], ["O", 0.6509, 0.3344, 0.963], ["O", 0.5672, 0.5558, 0.9087], ["O", 0.1425, 0.5383, 0.8504], ["O", 0.19, 0.1752, 0.6869], ["O", 0.3447, 0.6685, 0.9636], ["O", 0.8333, 0.6969, 0.6309], ["O", 0.1601, 0.3466, 0.9649], ["O", 0.5143, 0.996, 0.9626], ["O", 0.8378, 0.6746, 0.9652], ["Zr", 0.271, 0.7523, 0.6651], ["Zr", 0.6766, 0.9636, 0.9391], ["O", 0.8987, 0.6412, 0.9118], ["O", 0.2678, 0.6215, 0.7], ["O", 0.1751, 0.5665, 0.9181], ["O", 0.497, 0.9954, 0.6317], ["Zr", 0.633, 0.0394, 0.6662], ["Zr", 0.1511, 0.8084, 0.7902], ["O", 0.9261, 0.3671, 0.8924], ["O", 0.6771, 0.8319, 0.9679], ["O", 0.6645, 0.6139, 0.8565]]}, "structure_after_r2scan": {"lattice_angstrom": [[9.228, 5.328, 0.0], [-9.228, 5.328, 0.0], [0.0, 0.0, 46.013]], "sites_fractional": [["Si", 0.9985, 0.5033, 0.5945], ["Si", 0.1672, 0.8359, 0.5966], ["Si", 0.0025, 0.0054, 0.5959], ["Si", 0.1663, 0.3374, 0.5963], ["Si", 0.3297, 0.6681, 0.5957], ["Si", 0.3358, 0.1706, 0.597], ["Si", 0.5007, 0.5028, 0.595], ["Si", 0.6632, 0.8373, 0.5947], ["Si", 0.4988, 0.0011, 0.5963], ["Si", 0.6672, 0.3403, 0.5935], ["Si", 0.8324, 0.6725, 0.5956], ["Si", 0.8324, 0.1747, 0.5968], ["C", 0.1653, 0.6704, 0.5819], ["C", 0.333, 0.0029, 0.5831], ["C", 0.1689, 0.1702, 0.5829], ["C", 0.3334, 0.5031, 0.5825], ["C", 0.4969, 0.8349, 0.5818], ["C", 0.4981, 0.3349, 0.5815], ["C", 0.6655, 0.6707, 0.5817], ["C", 0.8346, 0.006, 0.5831], ["C", 0.6653, 0.1697, 0.5824], ["C", 0.8337, 0.5063, 0.5811], ["C", 0.0019, 0.8382, 0.5827], ["C", 0.9994, 0.3363, 0.5819], ["Si", 0.1664, 0.6676, 0.5409], ["Si", 0.3331, 0.0005, 0.5414], ["Si", 0.1673, 0.167, 0.5414], ["Si", 0.3333, 0.5006, 0.5412], ["Si", 0.499, 0.8331, 0.5409], ["Si", 0.4989, 0.3329, 0.5406], ["Si", 0.6662, 0.6671, 0.5408], ["Si", 0.8341, 0.0016, 0.5413], ["Si", 0.6665, 0.1668, 0.5411], ["Si", 0.8335, 0.5014, 0.5405], ["Si", 0.0007, 0.8342, 0.5412], ["Si", 0.9996, 0.3334, 0.541], ["C", 0.1667, 0.5, 0.5273], ["C", 0.3333, 0.8333, 0.5273], ["C", 0.1667, 1.0, 0.5273], ["C", 0.3333, 0.3333, 0.5273], ["C", 0.5, 0.6667, 0.5273], ["C", 0.5, 0.1667, 0.5273], ["C", 0.6667, 0.5, 0.5273], ["C", 0.8333, 0.8333, 0.5273], ["C", 0.6667, 1.0, 0.5273], ["C", 0.8333, 0.3333, 0.5273], ["C", 0.0, 0.6667, 0.5273], ["C", 0.0, 0.1667, 0.5273], ["Si", 0.1667, 0.5, 0.4861], ["Si", 0.3333, 0.8333, 0.4861], ["Si", 0.1667, 1.0, 0.4861], ["Si", 0.3333, 0.3333, 0.4861], ["Si", 0.5, 0.6667, 0.4861], ["Si", 0.5, 0.1667, 0.4861], ["Si", 0.6667, 0.5, 0.4861], ["Si", 0.8333, 0.8333, 0.4861], ["Si", 0.6667, 1.0, 0.4861], ["Si", 0.8333, 0.3333, 0.4861], ["Si", 0.0, 0.6667, 0.4861], ["Si", 0.0, 0.1667, 0.4861], ["C", 0.1667, 0.6667, 0.4724], ["C", 0.3333, 0.0, 0.4724], ["C", 0.1667, 0.1667, 0.4724], ["C", 0.3333, 0.5, 0.4724], ["C", 0.5, 0.8333, 0.4724], ["C", 0.5, 0.3333, 0.4724], ["C", 0.6667, 0.6667, 0.4724], ["C", 0.8333, 0.0, 0.4724], ["C", 0.6667, 0.1667, 0.4724], ["C", 0.8333, 0.5, 0.4724], ["C", 0.0, 0.8333, 0.4724], ["C", 0.0, 0.3333, 0.4724], ["Si", 0.1667, 0.6667, 0.4314], ["Si", 0.3333, 0.0, 0.4314], ["Si", 0.1667, 0.1667, 0.4314], ["Si", 0.3333, 0.5, 0.4314], ["Si", 0.5, 0.8333, 0.4314], ["Si", 0.5, 0.3333, 0.4314], ["Si", 0.6667, 0.6667, 0.4314], ["Si", 0.8333, 0.0, 0.4314], ["Si", 0.6667, 0.1667, 0.4314], ["Si", 0.8333, 0.5, 0.4314], ["Si", 0.0, 0.8333, 0.4314], ["Si", 0.0, 0.3333, 0.4314], ["C", 1.0, 0.5, 0.4178], ["C", 0.1667, 0.8333, 0.4178], ["C", 0.0, 0.0, 0.4178], ["C", 0.1667, 0.3333, 0.4178], ["C", 0.3333, 0.6667, 0.4178], ["C", 0.3333, 0.1667, 0.4178], ["C", 0.5, 0.5, 0.4178], ["C", 0.6667, 0.8333, 0.4178], ["C", 0.5, 1.0, 0.4178], ["C", 0.6667, 0.3333, 0.4178], ["C", 0.8333, 0.6667, 0.4178], ["C", 0.8333, 0.1667, 0.4178], ["Si", 1.0, 0.5, 0.3767], ["Si", 0.1667, 0.8333, 0.3767], ["Si", 0.0, 0.0, 0.3767], ["Si", 0.1667, 0.3333, 0.3767], ["Si", 0.3333, 0.6667, 0.3767], ["Si", 0.3333, 0.1667, 0.3767], ["Si", 0.5, 0.5, 0.3767], ["Si", 0.6667, 0.8333, 0.3767], ["Si", 0.5, 1.0, 0.3767], ["Si", 0.6667, 0.3333, 0.3767], ["Si", 0.8333, 0.6667, 0.3767], ["Si", 0.8333, 0.1667, 0.3767], ["C", 0.1667, 0.6667, 0.363], ["C", 0.3333, 0.0, 0.363], ["C", 0.1667, 0.1667, 0.363], ["C", 0.3333, 0.5, 0.363], ["C", 0.5, 0.8333, 0.363], ["C", 0.5, 0.3333, 0.363], ["C", 0.6667, 0.6667, 0.363], ["C", 0.8333, 0.0, 0.363], ["C", 0.6667, 0.1667, 0.363], ["C", 0.8333, 0.5, 0.363], ["C", 0.0, 0.8333, 0.363], ["C", 0.0, 0.3333, 0.363], ["H", 0.1667, 0.6667, 0.3397], ["H", 0.3333, 0.0, 0.3397], ["H", 0.1667, 0.1667, 0.3397], ["H", 0.3333, 0.5, 0.3397], ["H", 0.5, 0.8333, 0.3397], ["H", 0.5, 0.3333, 0.3397], ["H", 0.6667, 0.6667, 0.3397], ["H", 0.8333, 0.0, 0.3397], ["H", 0.6667, 0.1667, 0.3397], ["H", 0.8333, 0.5, 0.3397], ["H", 0.0, 0.8333, 0.3397], ["H", 0.0, 0.3333, 0.3397], ["Si", 0.9944, 0.4896, 0.9981], ["Si", 0.1672, 0.8271, 0.9971], ["Si", 1.0, 0.9958, 0.9997], ["Si", 0.1652, 0.3317, 0.0002], ["Si", 0.3348, 0.6624, 0.9992], ["Si", 0.3322, 0.1616, 0.0006], ["Si", 0.5025, 0.4964, 0.0001], ["Si", 0.6681, 0.8288, 0.0028], ["Si", 0.502, 0.9957, 0.9994], ["Si", 0.6634, 0.3301, 0.9998], ["Si", 0.8344, 0.6656, 0.0011], ["Si", 0.8345, 0.1625, 0.0007], ["C", 0.1645, 0.6603, 0.0115], ["C", 0.333, 0.9935, 0.0125], ["C", 0.166, 0.1642, 0.0131], ["C", 0.3352, 0.4973, 0.0132], ["C", 0.4994, 0.8299, 0.0139], ["C", 0.4987, 0.3291, 0.014], ["C", 0.6672, 0.6621, 0.0146], ["C", 0.8351, 0.9975, 0.0145], ["C", 0.6667, 0.1645, 0.0128], ["C", 0.8318, 0.4963, 0.0129], ["C", 0.0035, 0.8307, 0.013], ["C", 0.9988, 0.3294, 0.0141], ["Si", 0.1659, 0.6655, 0.0536], ["Si", 0.3329, 0.998, 0.0541], ["Si", 0.1663, 0.1663, 0.0544], ["Si", 0.3338, 0.4996, 0.0544], ["Si", 0.4992, 0.8328, 0.0548], ["Si", 0.4998, 0.3328, 0.0548], ["Si", 0.6665, 0.6654, 0.0552], ["Si", 0.8343, 0.0001, 0.055], ["Si", 0.6664, 0.1664, 0.0544], ["Si", 0.8331, 0.4991, 0.0543], ["Si", 0.0013, 0.833, 0.0543], ["Si", 0.9997, 0.3328, 0.0547], ["C", 0.1667, 0.5, 0.0683], ["C", 0.3333, 0.8333, 0.0683], ["C", 0.1667, 1.0, 0.0683], ["C", 0.3333, 0.3333, 0.0683], ["C", 0.5, 0.6667, 0.0683], ["C", 0.5, 0.1667, 0.0683], ["C", 0.6667, 0.5, 0.0683], ["C", 0.8333, 0.8333, 0.0683], ["C", 0.6667, 1.0, 0.0683], ["C", 0.8333, 0.3333, 0.0683], ["C", 0.0, 0.6667, 0.0683], ["C", 0.0, 0.1667, 0.0683], ["Si", 0.1667, 0.5, 0.1094], ["Si", 0.3333, 0.8333, 0.1094], ["Si", 0.1667, 1.0, 0.1094], ["Si", 0.3333, 0.3333, 0.1094], ["Si", 0.5, 0.6667, 0.1094], ["Si", 0.5, 0.1667, 0.1094], ["Si", 0.6667, 0.5, 0.1094], ["Si", 0.8333, 0.8333, 0.1094], ["Si", 0.6667, 1.0, 0.1094], ["Si", 0.8333, 0.3333, 0.1094], ["Si", 0.0, 0.6667, 0.1094], ["Si", 0.0, 0.1667, 0.1094], ["C", 0.1667, 0.6667, 0.1231], ["C", 0.3333, 0.0, 0.1231], ["C", 0.1667, 0.1667, 0.1231], ["C", 0.3333, 0.5, 0.1231], ["C", 0.5, 0.8333, 0.1231], ["C", 0.5, 0.3333, 0.1231], ["C", 0.6667, 0.6667, 0.1231], ["C", 0.8333, 0.0, 0.1231], ["C", 0.6667, 0.1667, 0.1231], ["C", 0.8333, 0.5, 0.1231], ["C", 0.0, 0.8333, 0.1231], ["C", 0.0, 0.3333, 0.1231], ["Si", 0.1667, 0.6667, 0.1642], ["Si", 0.3333, 0.0, 0.1642], ["Si", 0.1667, 0.1667, 0.1642], ["Si", 0.3333, 0.5, 0.1642], ["Si", 0.5, 0.8333, 0.1642], ["Si", 0.5, 0.3333, 0.1642], ["Si", 0.6667, 0.6667, 0.1642], ["Si", 0.8333, 0.0, 0.1642], ["Si", 0.6667, 0.1667, 0.1642], ["Si", 0.8333, 0.5, 0.1642], ["Si", 0.0, 0.8333, 0.1642], ["Si", 0.0, 0.3333, 0.1642], ["C", 1.0, 0.5, 0.1777], ["C", 0.1667, 0.8333, 0.1777], ["C", 0.0, 0.0, 0.1777], ["C", 0.1667, 0.3333, 0.1777], ["C", 0.3333, 0.6667, 0.1777], ["C", 0.3333, 0.1667, 0.1777], ["C", 0.5, 0.5, 0.1777], ["C", 0.6667, 0.8333, 0.1777], ["C", 0.5, 1.0, 0.1777], ["C", 0.6667, 0.3333, 0.1777], ["C", 0.8333, 0.6667, 0.1777], ["C", 0.8333, 0.1667, 0.1777], ["Si", 1.0, 0.5, 0.2189], ["Si", 0.1667, 0.8333, 0.2189], ["Si", 0.0, 0.0, 0.2189], ["Si", 0.1667, 0.3333, 0.2189], ["Si", 0.3333, 0.6667, 0.2189], ["Si", 0.3333, 0.1667, 0.2189], ["Si", 0.5, 0.5, 0.2189], ["Si", 0.6667, 0.8333, 0.2189], ["Si", 0.5, 1.0, 0.2189], ["Si", 0.6667, 0.3333, 0.2189], ["Si", 0.8333, 0.6667, 0.2189], ["Si", 0.8333, 0.1667, 0.2189], ["C", 0.1667, 0.6667, 0.2326], ["C", 0.3333, 0.0, 0.2326], ["C", 0.1667, 0.1667, 0.2326], ["C", 0.3333, 0.5, 0.2326], ["C", 0.5, 0.8333, 0.2326], ["C", 0.5, 0.3333, 0.2326], ["C", 0.6667, 0.6667, 0.2326], ["C", 0.8333, 0.0, 0.2326], ["C", 0.6667, 0.1667, 0.2326], ["C", 0.8333, 0.5, 0.2326], ["C", 0.0, 0.8333, 0.2326], ["C", 0.0, 0.3333, 0.2326], ["H", 0.1667, 0.6667, 0.2558], ["H", 0.3333, 0.0, 0.2558], ["H", 0.1667, 0.1667, 0.2558], ["H", 0.3333, 0.5, 0.2558], ["H", 0.5, 0.8333, 0.2558], ["H", 0.5, 0.3333, 0.2558], ["H", 0.6667, 0.6667, 0.2558], ["H", 0.8333, 0.0, 0.2558], ["H", 0.6667, 0.1667, 0.2558], ["H", 0.8333, 0.5, 0.2558], ["H", 0.0, 0.8333, 0.2558], ["H", 0.0, 0.3333, 0.2558], ["O", 0.8275, 0.1876, 0.6332], ["O", 0.4534, 0.6954, 0.8575], ["Zr", 0.41, 0.0522, 0.7283], ["O", 0.9144, 0.5533, 0.8457], ["Zr", 0.6975, 0.5139, 0.9359], ["O", 0.8911, 0.5052, 0.7318], ["O", 0.5937, 0.4745, 0.788], ["Zr", 0.5775, 0.6388, 0.7706], ["O", 0.6706, 0.3591, 0.6289], ["O", 0.2619, 0.9088, 0.7546], ["Zr", 0.849, 0.1416, 0.8676], ["O", 0.7256, 0.4861, 0.68], ["O", 0.6351, 0.34, 0.9075], ["O", 0.1589, 0.3317, 0.631], ["Zr", 0.5838, 0.8327, 0.8249], ["O", 0.5806, 0.1566, 0.7618], ["O", 0.6908, 0.7073, 0.6886], ["O", 0.1128, 0.5971, 0.7861], ["O", 0.5484, 0.0147, 0.8482], ["Er", 0.6805, 0.3973, 0.7537], ["Zr", 0.6632, 0.0062, 0.7522], ["O", 0.4276, 0.6385, 0.8016], ["O", 0.7894, 0.8407, 0.9163], ["O", 0.8105, 0.1107, 0.9114], ["Zr", 0.9824, 0.4496, 0.8162], ["O", 0.6161, 0.3484, 0.8385], ["Zr", 0.3003, 0.5095, 0.835], ["O", 0.1064, 0.9767, 0.9029], ["O", 0.4791, 0.8129, 0.6776], ["Zr", 0.8077, 0.835, 0.6564], ["O", 0.1699, 0.8201, 0.9601], ["O", 0.3101, 0.6659, 0.631], ["O", 0.7263, 0.6199, 0.7403], ["O", 0.0271, 0.1496, 0.8586], ["Zr", 0.8536, 0.6533, 0.7055], ["O", 0.4281, 0.4507, 0.6861], ["Zr", 0.1873, 0.1725, 0.8853], ["O", 0.5689, 0.018, 0.7147], ["O", 0.7337, 0.9165, 0.8586], ["Zr", 0.6294, 0.7373, 0.8864], ["O", 0.5078, 0.4916, 0.6304], ["O", 0.2547, 0.8761, 0.8265], ["O", 0.9982, 0.9836, 0.9643], ["Zr", 0.0243, 0.5718, 0.8848], ["O", 0.3371, 0.1541, 0.9655], ["Er", 0.0159, 0.2019, 0.6626], ["O", 0.0349, 0.6221, 0.6848], ["O", 0.592, 0.9636, 0.793], ["Zr", 0.1735, 0.9965, 0.6632], ["O", 0.8332, 0.153, 0.9648], ["Zr", 0.4691, 0.1755, 0.934], ["O", 0.2987, 0.9458, 0.6876], ["Zr", 0.0595, 0.4913, 0.7159], ["O", 0.8364, 0.2356, 0.83], ["O", 0.6424, 0.2161, 0.6739], ["O", 0.9535, 0.3365, 0.6869], ["Zr", 0.5178, 0.3629, 0.6588], ["O", 0.1342, 0.2885, 0.912], ["O", 0.13, 0.3638, 0.8055], ["Er", 0.6274, 0.1833, 0.8128], ["O", 0.4166, 0.5146, 0.7398], ["O", 0.5138, 0.4957, 0.9642], ["Zr", 0.7581, 0.575, 0.8201], ["O", 0.3395, 0.3831, 0.8605], ["O", 0.9412, 0.7271, 0.7989], ["O", 0.7978, 0.4072, 0.7936], ["O", 0.1746, 0.8439, 0.6333], ["O", 0.8104, 0.0128, 0.6769], ["Zr", 0.9835, 0.3165, 0.9338], ["Zr", 0.4899, 0.6594, 0.7035], ["O", 0.1238, 0.3529, 0.735], ["O", 0.4624, 0.261, 0.7221], ["O", 0.0082, 0.0084, 0.6333], ["O", 0.3723, 0.2757, 0.9132], ["O", 0.3559, 0.1442, 0.8646], ["O", 0.7059, 0.7606, 0.8042], ["O", 0.2151, 0.1817, 0.7568], ["Zr", 0.526, 0.378, 0.8734], ["O", 0.971, 0.4579, 0.9631], ["Er", 0.3337, 0.4661, 0.9336], ["O", 0.5926, 0.7966, 0.7401], ["Zr", 0.9722, 0.847, 0.9324], ["O", 0.4173, 0.9972, 0.9112], ["O", 0.3441, 0.1743, 0.6342], ["Zr", 0.3018, 0.775, 0.9303], ["O", 0.8707, 0.113, 0.7604], ["O", 0.6648, 0.8489, 0.6302], ["O", 0.9872, 0.5014, 0.6298], ["O", 0.208, 0.7731, 0.8893], ["Zr", 0.8363, 0.3966, 0.6596], ["Zr", 0.3536, 0.9572, 0.8652], ["O", 0.9825, 0.8532, 0.6837], ["O", 0.507, 0.796, 0.9149], ["Zr", 0.3028, 0.3146, 0.7208], ["Zr", 0.0762, 0.2336, 0.7708], ["O", 0.6489, 0.3309, 0.9633], ["O", 0.559, 0.5457, 0.9089], ["O", 0.1388, 0.5294, 0.8502], ["O", 0.1835, 0.1676, 0.6865], ["O", 0.3428, 0.6628, 0.9635], ["O", 0.8303, 0.6919, 0.6307], ["O", 0.1602, 0.3434, 0.9649], ["O", 0.5138, 0.9942, 0.9627], ["O", 0.8349, 0.6686, 0.9651], ["Zr", 0.265, 0.7416, 0.6654], ["Zr", 0.6742, 0.9603, 0.9393], ["O", 0.8957, 0.6318, 0.9121], ["O", 0.2642, 0.6061, 0.6993], ["O", 0.1726, 0.5574, 0.9184], ["O", 0.4974, 0.9934, 0.6316], ["Zr", 0.6312, 0.0272, 0.6657], ["Zr", 0.1451, 0.7937, 0.7905], ["O", 0.9259, 0.3583, 0.8925], ["O", 0.6756, 0.8296, 0.9678], ["O", 0.6605, 0.6003, 0.857]]}, "definitions": "The barrier for holes is the channel's valence edge less the insulator's, and that for electrons is the insulator's conduction edge less the channel's. By our own rule, the glass's valence edge passes over one filled level for every 20 anions, which in oxides usually puts it 0.2 to 0.7 eV under the highest, and with nitrogen can put it further. Its conduction edge passes over up to as many empty levels that are spread over fewer than ten atoms.", "run_times": ["r²SCAN and HSE06 on the channel's crystal in our DFT code (8 atoms): 8 s on 16 vCPUs (Intel Xeon).", "melt, quench and vibrations of the glass with PET-MAD, 6 runs (103 atoms): 2,285 to 2,476 s each on 4 vCPUs (AMD EPYC).", "r²SCAN relaxation of the glass in our DFT code, 6 runs (103 atoms): 302 to 1,000 s each on 16 vCPUs (AMD EPYC, Intel Xeon).", "levels of the glass in our DFT code, once with HSE06 and twice with dielectric-dependent PBE0, 6 runs (103 atoms): 288 to 442 s each on 16 vCPUs (AMD EPYC, Intel Xeon).", "melt and quench of the insulator on the channel with PET-MAD, 10 runs (283 atoms): 792 to 1,653 s each on 16 vCPUs (AMD EPYC, Intel Xeon).", "r²SCAN relaxation of the stack in our DFT code, 10 runs (379 atoms): 238 to 551 s each on 16 vCPUs (AMD EPYC)."]}